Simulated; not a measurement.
{"material": "amorphous Si₅₁Sr₃₄Al₁₅ oxide", "family": "silicate glasses and oxynitrides", "design": {"base": "Si", "second": "Sr", "second_percent": 34, "third": "Al", "third_percent": 15, "fourth": null, "fourth_percent": 0, "nitrogen": 0}, "nominal_atomic_percent": {"Al": 5.8, "O": 61.32, "Si": 19.73, "Sr": 13.15}, "method": "One cell of this glass, which learned potentials quenched from the melt and DFT then relaxed. One cell's values scatter about the glass's. Springs kept the hot anions from pairing. So fast a quench leaves more disorder than a real glass has, and the composition may really crystallise or unmix. VASP then calculated the cells in r²SCAN+rVV10 at one k-point, without spin. A cell counts as relaxed if no force is over 0.15 eV/Å. A learned potential proposes how the ions follow a strain or a field, and directions in which it slides are pinned. That can leave one cell's modulus a fifth too high. The moduli are Voigt's averages, an upper bound. Neighbours are counted within 1.32 times the cation's usual distance to its three nearest anions, and their means are over the cations. The mean bond length averages each kind of bond's median. The formation energy is from the elements' crystals and molecules, whose runs had their own cutoff and k-meshes, with no correction. The electrons' responses are plain r²SCAN's. The spectrum is of independent electrons on a finer mesh, with the empty bands raised by HSE06's shift. Tauc's line is fitted where α is 30,000 to 200,000 per cm, and no gap is given where it ends well below the cells' lowest transitions. The index is at 633 nm, from ε∞ in a finite field, with that spectrum's dispersion.", "check_against_measurements": {"summary": "Against measurements on dense films and bulk glasses of oxides and oxynitrides, this method's mean error, and its root-mean-square error in a change, were: density 1% low and 5% (45 cases); Young's modulus 18% low and 21% (29 cases); index 1% high and 3% (34 cases); dielectric constant κ 3% low and 37% (76 cases); Tauc gap 13% low and 23% (31 cases, and 1 with no value). Over amorphous materials of all sorts, they were 1% high and 2% for 50 bond lengths, and 1% high and 13% for 53 coordination numbers. No formation energy or thermal conductivity was compared.", "properties": {"density": {"bar": "met", "least_change_taken_as_resolved": "12%"}, "Young's modulus": {"bar": "missed, with an error in a change of 21% (23% among films), against a bar of 11% and 64% for predicting no change", "least_change_taken_as_resolved": "26%"}, "refractive index": {"bar": "missed, with an error in a change of 4.1% among films, against a bar of 3.5% and 19% for predicting no change", "least_change_taken_as_resolved": "7%"}, "dielectric constant κ": {"bar": "missed, with an error in a change of 37% (45% among films), against a bar of 15% and 90% for predicting no change", "least_change_taken_as_resolved": "57%"}, "Tauc gap": {"bar": "missed, with an error in a change of 23%, against a bar of 9% and 39% for predicting no change", "least_change_taken_as_resolved": "26%"}, "mean bond length": {"bar": "missed, with an error in a change of 2.7% among films, against a bar of 2% and 22% for predicting no change", "least_change_taken_as_resolved": "4%"}, "mean coordination number": {"bar": "missed, with an error in a change of 13% (15% among films), against a bar of 10% and 69% for predicting no change", "least_change_taken_as_resolved": "17%"}}}, "atoms_in_the_cell": {"Al": 6, "O": 62, "Si": 20, "Sr": 13}, "density_g_per_cm3": 3.166, "mean_coordination": 4.949, "mean_bond_length_angstrom": 2.08, "formation_energy_ev_per_atom": -3.176, "failures": ["It gave no elastic constants. They came out unstable, which this method's noise can cause."], "structure_from_the_learned_potential": {"cubic_cell_side_angstrom": 11.528, "positions_angstrom": {"Al": [[6.241, 3.114, 2.081], [1.936, 11.521, 1.345], [2.975, 7.326, 0.898], [8.094, 9.151, 10.324], [4.945, 5.744, 1.048], [5.156, 9.626, 10.83]], "O": [[10.622, 2.986, 1.31], [8.607, 1.504, 0.335], [1.94, 10.613, 11.377], [10.231, 5.817, 9.005], [1.58, 4.776, 5.118], [0.238, 2.942, 7.229], [8.227, 8.706, 0.531], [9.084, 8.185, 9.306], [4.757, 9.881, 6.376], [9.35, 3.744, 6.69], [8.714, 6.845, 7.079], [3.656, 5.98, 11.365], [1.441, 7.791, 11.477], [4.474, 1.459, 4.312], [1.425, 3.391, 9.504], [5.131, 1.332, 7.948], [6.104, 7.605, 7.249], [4.739, 3.305, 6.171], [1.575, 6.542, 8.458], [8.004, 3.374, 2.041], [5.288, 4.068, 1.022], [1.309, 9.401, 4.382], [5.797, 10.911, 3.494], [3.458, 11.521, 2.278], [1.137, 3.191, 3.009], [9.227, 7.139, 3.716], [2.811, 2.252, 7.595], [5.78, 3.641, 3.748], [6.985, 8.093, 2.767], [10.93, 9.917, 6.155], [1.466, 1.625, 0.972], [6.41, 8.779, 10.017], [1.371, 4.247, 0.673], [6.793, 1.313, 10.048], [3.682, 8.68, 11.082], [4.861, 11.042, 9.789], [7.108, 11.108, 8.09], [0.979, 0.757, 8.526], [0.693, 10.598, 2.253], [6.949, 1.985, 5.441], [1.64, 8.651, 6.784], [11.048, 5.354, 3.585], [6.865, 5.725, 5.487], [6.284, 6.765, 0.573], [5.763, 9.446, 0.979], [10.009, 1.087, 6.256], [4.031, 6.605, 2.276], [5.742, 1.436, 1.939], [4.762, 3.837, 8.813], [7.488, 8.357, 5.286], [9.27, 1.671, 9.251], [9.254, 1.196, 2.79], [11.392, 7.392, 5.25], [8.811, 9.881, 3.659], [3.783, 8.031, 8.052], [11.518, 7.928, 2.673], [10.915, 3.104, 4.812], [2.487, 8.615, 2.133], [4.174, 7.482, 5.427], [7.602, 5.786, 9.191], [1.793, 9.178, 9.222], [8.623, 10.857, 10.448]], "Si": [[8.396, 0.945, 10.347], [8.891, 6.657, 8.749], [2.152, 7.959, 8.155], [4.709, 8.311, 6.683], [1.114, 9.122, 2.771], [6.831, 8.172, 1.118], [9.186, 2.299, 1.645], [0.477, 8.872, 5.691], [1.292, 2.322, 8.338], [0.512, 4.118, 4.159], [0.745, 3.006, 1.426], [10.833, 6.949, 3.762], [6.03, 0.343, 8.949], [7.302, 7.023, 6.274], [10.432, 2.611, 6.334], [4.815, 0.552, 2.966], [8.205, 8.42, 3.822], [2.1, 9.134, 10.832], [5.548, 2.527, 4.947], [4.348, 2.786, 7.696]], "Sr": [[10.324, 11.183, 8.214], [8.307, 4.148, 4.471], [11.461, 5.476, 7.015], [3.336, 3.403, 11.012], [5.384, 6.534, 9.489], [6.953, 11.016, 5.733], [3.054, 11.14, 7.855], [7.722, 3.469, 8.412], [10.674, 11.488, 4.194], [4.502, 8.887, 3.471], [7.68, 11.079, 1.806], [3.969, 5.321, 4.584], [0.55, 5.628, 10.484]]}}, "structure_relaxed_by_dft": {"cubic_cell_side_angstrom": 11.441, "positions_angstrom": {"Al": [[6.262, 3.088, 2.041], [1.95, 11.398, 1.329], [2.946, 7.191, 0.887], [8.009, 9.147, 10.163], [4.964, 5.669, 1.004], [5.07, 9.569, 10.721]], "O": [[10.589, 3.031, 1.15], [8.481, 1.618, 0.34], [1.82, 10.478, 11.285], [10.271, 5.995, 8.837], [1.618, 4.765, 4.974], [0.196, 2.966, 7.298], [8.202, 8.615, 0.427], [9.048, 8.347, 9.044], [4.691, 9.94, 6.327], [9.092, 3.65, 6.837], [8.599, 6.835, 6.928], [3.659, 5.894, 11.261], [1.392, 7.638, 11.417], [4.391, 1.405, 4.19], [1.283, 3.286, 9.644], [5.083, 1.319, 7.836], [6.024, 7.657, 7.18], [4.589, 3.251, 6.066], [1.872, 6.267, 8.663], [8.017, 3.402, 2.118], [5.368, 4.011, 0.908], [1.35, 9.137, 4.413], [5.853, 10.814, 3.435], [3.522, 11.338, 2.156], [0.912, 2.912, 3.105], [9.072, 6.969, 3.559], [2.768, 2.31, 7.727], [5.685, 3.615, 3.667], [6.928, 8.047, 2.659], [10.924, 9.786, 6.156], [1.522, 1.6, 0.957], [6.331, 8.74, 9.896], [1.516, 4.246, 0.906], [6.737, 1.385, 9.933], [3.607, 8.598, 10.949], [4.81, 11.012, 9.72], [7.091, 11.012, 8.061], [0.935, 0.709, 8.496], [0.763, 10.519, 2.34], [6.836, 1.96, 5.346], [1.385, 8.008, 6.79], [11.049, 5.291, 3.307], [6.638, 5.73, 5.43], [6.258, 6.703, 0.478], [5.723, 9.391, 0.922], [9.982, 1.1, 6.216], [4.062, 6.521, 2.244], [5.776, 1.413, 1.873], [4.852, 3.849, 8.701], [7.382, 8.321, 5.155], [9.255, 1.692, 9.203], [9.347, 1.199, 2.722], [11.128, 7.235, 5.122], [8.87, 9.737, 3.566], [3.707, 8.131, 7.988], [11.369, 7.9, 2.592], [10.704, 3.396, 4.978], [2.474, 8.483, 2.107], [4.082, 7.53, 5.377], [7.626, 5.945, 9.175], [1.63, 9.009, 9.148], [8.503, 10.837, 10.461]], "Si": [[8.334, 1.006, 10.283], [8.887, 6.771, 8.581], [2.129, 7.745, 8.198], [4.633, 8.366, 6.617], [1.126, 9.003, 2.784], [6.793, 8.114, 1.012], [9.184, 2.348, 1.63], [0.415, 8.621, 5.659], [1.212, 2.288, 8.409], [0.468, 4.096, 4.111], [0.781, 2.95, 1.465], [10.686, 6.833, 3.597], [5.988, 0.372, 8.861], [7.168, 7.025, 6.179], [10.272, 2.65, 6.429], [4.847, 0.506, 2.873], [8.148, 8.326, 3.713], [2.0, 8.995, 10.754], [5.427, 2.49, 4.85], [4.323, 2.788, 7.63]], "Sr": [[10.207, 11.022, 8.172], [8.163, 4.112, 4.588], [0.221, 5.47, 6.985], [3.34, 3.38, 10.944], [5.31, 6.514, 9.379], [6.928, 10.96, 5.685], [3.004, 11.051, 7.887], [7.634, 3.587, 8.643], [10.682, 11.401, 4.206], [4.514, 8.829, 3.377], [7.76, 10.97, 1.738], [4.0, 5.353, 4.533], [0.441, 5.468, 10.548]]}}, "run_times": ["melt and quench on the learned potential PET-MAD-S 1.6 (with VASP's single points, to correct its pressure), 6 runs (101 to 103 atoms): 5,427 to 7,263 s each on 4 vCPUs (AMD EPYC).", "r²SCAN+rVV10 relaxation in VASP, 6 runs (101 to 103 atoms): 361 to 793 s each on 16 vCPUs (AMD EPYC).", "r²SCAN response to a field in VASP, 4 runs (101 to 103 atoms): 675 to 1,826 s each on 16 vCPUs (AMD EPYC, Intel Xeon).", "r²SCAN+rVV10 force constants in VASP, 4 runs (101 to 103 atoms): 466 to 748 s each on 16 vCPUs (AMD EPYC, Intel Xeon).", "r²SCAN+rVV10 elastic constants in VASP, 5 runs (101 to 103 atoms): 977 to 1,746 s each on 16 vCPUs (AMD EPYC).", "HSE06 levels in VASP, 4 runs (101 to 103 atoms): 162 to 262 s each on 16 vCPUs (AMD EPYC, Intel Xeon).", "r²SCAN optical spectrum in VASP, 4 runs (101 to 103 atoms): 490 to 903 s each on 16 vCPUs (AMD EPYC, Intel Xeon).", "r²SCAN response to a field in VASP (again, by damped steps, as the Born charges had missed their sum rule) (103 atoms): 2,113 s on 16 vCPUs (Intel Xeon).", "r²SCAN+rVV10 elastic constants in VASP, with no result: 1,104 s on 16 vCPUs (AMD EPYC)."]}